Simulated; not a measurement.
{"material": "amorphous Ga₀.₈Zn₀.₂O₁.₄ on InP", "family": "amorphous insulators on silicon, germanium and other cubic channels", "design": {"channel": "InP", "host": "Ga", "guest": "Zn", "share": 0.2, "nitrogen": 0}, "what": "one periodic stack of amorphous Ga₀.₈Zn₀.₂O₁.₄ and InP(001), with two interfaces", "formula": "Ga60In48Zn15O117P40", "method": "A stack is periodic, with two abrupt interfaces on InP(001), and has no native oxide, interlayer, hydrogen or fixed charge. Both of the channel's faces end in In. The insulator has just enough extra anions to take the electrons of the faces' cut bonds. The insulator was melted and quenched between the faces by the learned potential PET-MAD, with every mass set to 25 u, under restraints that keep the channel whole, its back bonds free of anions, the anions apart and the film unpolarised. Then r²SCAN relaxed it for up to about eight steps at one k-point, with the channel's inner planes held, and lined up the two sides by the potentials at their atoms. The insulator's edges are medians over 6 cells of the glass alone, which PET-MAD quenched and r²SCAN relaxed. They are from PBE0 with 1/ε∞ of exact exchange, in one snapshot of PET-MAD's zero-point and 300 K vibrations. The channel's edges are HSE06's at r²SCAN's lattice, with the valence edge raised as spin–orbit coupling raises r²SCAN's. The code is our DFT code, but for the channel's lattice and spin–orbit shift and the glass's ε∞, which are VASP's.", "check_against_measurements": {"summary": "This method failed its check, against internal photoemission from one group on 12 channels and photoemission from seven groups on silicon. Between channels, a change in the insulator's conduction edge over the channel's valence edge was 0.68 eV off (root mean square), where 0.5 was allowed and predicting no change gives 0.70. A change of insulator was 0.69 eV off for electrons, against 0.64, and 0.87 for holes, against 0.92. Without silica, both were about twice as far off as predicting no change. Against internal photoemission, the conduction edges of insulators other than silica lay 0.5 eV too low on silicon, on average, and 0.5 eV too high on germanium. Barriers for holes were 0.7 eV too high on average, and Al₂O₃'s and HfO₂'s on silicon 0.9 to 2.3 eV too high. Nine of the alloy channels weren't compared, SiGe among them. The channel's gap, which the barrier for electrons subtracts, is unchecked, as are the density, the permittivity and the bonds.", "properties": {}}, "caveats": ["The potential feels no long-range field, and it sets where the ions near the interface end up, and so the interface's dipole. Melting eight pairs again in r²SCAN moved their mean barriers by up to 0.7 eV, and the standard errors leave that out.", "A stack has a gap if r²SCAN gives it over 0.3 eV at its one k-point. The others are averaged in, and the mean is unsound if they are the majority.", "By our own rule, a cell is partly crystallised if its cations' strongest Bragg peak is over half a perfect crystal's. Glassy ones have 0.15 to 0.4 of it, and some lie between.", "The hybrid's gaps of these glasses can miss those of real films by about 2 eV either way. Silica's is 9.9 eV against a measured 8.9 (Afanas'ev and Stesmans, 2000)."], "this_stack": {"electron_barrier_ev": 0.928, "hole_barrier_ev": 2.382, "r2scan_gap_at_one_k_point_ev": 1.547}, "mean_of_all_stacks": {"electron_barrier_ev": 0.401, "hole_barrier_ev": 2.91, "percent_with_a_gap": 100.0}, "partly_crystallised": false, "strongest_bragg_peak_of_the_cations": 0.206, "mean_atom_of_the_channel_faces": {"bonds_to_insulator_anions": 2.438, "bonds_to_insulator_cations": 0.375, "bonds_along_the_face": 0.0, "share_with_under_four_bonds": 0.0}, "largest_force_left_ev_angstrom": 0.051, "quench_ps": 15.0, "structure_from_learned_potential": {"lattice_angstrom": [[11.81, 0.0, 0.0], [0.0, 11.81, 0.0], [0.0, 0.0, 33.426]], "sites_fractional": [["In", 0.9788, 0.9633, 0.4543], ["In", 0.2657, 0.2531, 0.4294], ["In", 0.9944, 0.509, 0.4437], ["In", 0.2739, 0.755, 0.433], ["In", 0.5178, 0.9995, 0.4597], ["In", 0.7589, 0.2483, 0.4366], ["In", 0.5091, 0.4983, 0.4405], ["In", 0.7463, 0.7401, 0.4303], ["P", 0.1186, 0.3798, 0.3991], ["P", 0.39, 0.108, 0.3992], ["P", 0.1193, 0.8735, 0.4012], ["P", 0.3879, 0.6188, 0.3937], ["P", 0.6255, 0.3684, 0.3951], ["P", 0.887, 0.1108, 0.4012], ["P", 0.6196, 0.8848, 0.3999], ["P", 0.8808, 0.6189, 0.3914], ["In", 0.9974, 0.2473, 0.3544], ["In", 0.2494, 0.9984, 0.3556], ["In", 0.0036, 0.7534, 0.3528], ["In", 0.2489, 0.4992, 0.3532], ["In", 0.4963, 0.2443, 0.3534], ["In", 0.7511, 0.001, 0.3545], ["In", 0.5051, 0.7566, 0.3527], ["In", 0.7473, 0.4955, 0.3522], ["P", 0.125, 0.125, 0.3091], ["P", 0.375, 0.375, 0.3091], ["P", 0.125, 0.625, 0.3091], ["P", 0.375, 0.875, 0.3091], ["P", 0.625, 0.125, 0.3091], ["P", 0.875, 0.375, 0.3091], ["P", 0.625, 0.625, 0.3091], ["P", 0.875, 0.875, 0.3091], ["In", 0.0, 0.0, 0.265], ["In", 0.25, 0.25, 0.265], ["In", 0.0, 0.5, 0.265], ["In", 0.25, 0.75, 0.265], ["In", 0.5, 0.0, 0.265], ["In", 0.75, 0.25, 0.265], ["In", 0.5, 0.5, 0.265], ["In", 0.75, 0.75, 0.265], ["P", 0.125, 0.375, 0.2208], ["P", 0.375, 0.125, 0.2208], ["P", 0.125, 0.875, 0.2208], ["P", 0.375, 0.625, 0.2208], ["P", 0.625, 0.375, 0.2208], ["P", 0.875, 0.125, 0.2208], ["P", 0.625, 0.875, 0.2208], ["P", 0.875, 0.625, 0.2208], ["In", 0.0, 0.25, 0.1767], ["In", 0.25, 0.0, 0.1767], ["In", 0.0, 0.75, 0.1767], ["In", 0.25, 0.5, 0.1767], ["In", 0.5, 0.25, 0.1767], ["In", 0.75, 0.0, 0.1767], ["In", 0.5, 0.75, 0.1767], ["In", 0.75, 0.5, 0.1767], ["P", 0.125, 0.125, 0.1325], ["P", 0.375, 0.375, 0.1325], ["P", 0.125, 0.625, 0.1325], ["P", 0.375, 0.875, 0.1325], ["P", 0.625, 0.125, 0.1325], ["P", 0.875, 0.375, 0.1325], ["P", 0.625, 0.625, 0.1325], ["P", 0.875, 0.875, 0.1325], ["In", 0.0046, 0.9967, 0.0885], ["In", 0.2578, 0.2466, 0.0856], ["In", 0.002, 0.4994, 0.0867], ["In", 0.256, 0.7434, 0.0872], ["In", 0.5016, 0.0039, 0.0867], ["In", 0.7516, 0.2493, 0.0875], ["In", 0.4914, 0.5059, 0.0883], ["In", 0.7507, 0.7554, 0.0883], ["P", 0.122, 0.3619, 0.0385], ["P", 0.3976, 0.1386, 0.0385], ["P", 0.1461, 0.8858, 0.0458], ["P", 0.3618, 0.61, 0.0396], ["P", 0.6257, 0.3842, 0.0475], ["P", 0.8694, 0.1111, 0.0451], ["P", 0.6336, 0.8852, 0.0419], ["P", 0.8878, 0.6402, 0.0446], ["In", 0.0137, 0.2024, 0.0013], ["In", 0.2737, 0.0063, 0.997], ["In", 0.0109, 0.7761, 0.002], ["In", 0.2341, 0.4328, 0.979], ["In", 0.5387, 0.2641, 0.9906], ["In", 0.7605, 0.9952, 0.99], ["In", 0.5016, 0.7476, 0.0095], ["In", 0.7315, 0.5355, 0.0094], ["O", 0.3305, 0.8257, 0.6717], ["O", 0.5596, 0.4449, 0.7482], ["Ga", 0.6872, 0.9676, 0.747], ["O", 0.7356, 0.2871, 0.7421], ["Ga", 0.7091, 0.4357, 0.7264], ["O", 0.522, 0.1755, 0.7044], ["O", 0.3818, 0.372, 0.4513], ["O", 0.1284, 0.7174, 0.961], ["O", 0.3558, 0.3137, 0.9533], ["O", 0.6466, 0.6122, 0.5438], ["O", 0.9369, 0.2416, 0.9459], ["O", 0.2512, 0.2311, 0.4923], ["O", 0.795, 0.9205, 0.8482], ["Zn", 0.9491, 0.4121, 0.9396], ["Zn", 0.892, 0.3095, 0.5783], ["O", 0.4805, 0.7635, 0.5156], ["O", 0.1224, 0.0844, 0.976], ["Ga", 0.7043, 0.432, 0.9228], ["Zn", 0.1929, 0.5455, 0.8951], ["Ga", 0.5638, 0.4832, 0.544], ["Zn", 0.9787, 0.3474, 0.7241], ["Ga", 0.4471, 0.0733, 0.7426], ["Ga", 0.6682, 0.8955, 0.6217], ["O", 0.1495, 0.6773, 0.8669], ["O", 0.9828, 0.0675, 0.8282], ["Ga", 0.3562, 0.3506, 0.5051], ["O", 0.1325, 0.5912, 0.5607], ["Ga", 0.2541, 0.5326, 0.5916], ["Ga", 0.0155, 0.1024, 0.6296], ["Ga", 0.0014, 0.0977, 0.5328], ["O", 0.7802, 0.9831, 0.5766], ["O", 0.6288, 0.0445, 0.6285], ["O", 0.8192, 0.841, 0.6309], ["Ga", 0.6331, 0.7822, 0.5369], ["Ga", 0.2272, 0.1855, 0.7412], ["O", 0.8823, 0.1865, 0.6189], ["Zn", 0.6839, 0.1986, 0.6983], ["Ga", 0.8133, 0.6851, 0.6435], ["Ga", 0.2246, 0.4115, 0.8065], ["O", 0.4695, 0.6625, 0.7403], ["O", 0.4656, 0.2798, 0.5369], ["O", 0.2853, 0.411, 0.6271], ["Ga", 0.824, 0.0464, 0.8155], ["Ga", 0.6422, 0.6932, 0.9245], ["O", 0.0129, 0.7823, 0.5448], ["O", 0.2357, 0.8015, 0.7723], ["Ga", 0.0451, 0.187, 0.7979], ["Ga", 0.8985, 0.0688, 0.7232], ["O", 0.838, 0.6504, 0.827], ["O", 0.4876, 0.4743, 0.8728], ["O", 0.2955, 0.0036, 0.7277], ["O", 0.6394, 0.9236, 0.5044], ["Ga", 0.889, 0.6066, 0.7292], ["O", 0.372, 0.2064, 0.7591], ["Zn", 0.1592, 0.9275, 0.584], ["O", 0.0235, 0.9258, 0.8958], ["O", 0.8667, 0.4591, 0.7118], ["Ga", 0.7398, 0.0288, 0.5244], ["Ga", 0.8991, 0.8715, 0.5801], ["Ga", 0.4095, 0.92, 0.9186], ["O", 0.7805, 0.4204, 0.5888], ["O", 0.2498, 0.642, 0.7149], ["O", 0.882, 0.0492, 0.501], ["O", 0.0201, 0.6302, 0.7529], ["Ga", 0.322, 0.1951, 0.9174], ["O", 0.2136, 0.4137, 0.8604], ["O", 0.3076, 0.5552, 0.9397], ["O", 0.6687, 0.0723, 0.7889], ["Zn", 0.0764, 0.7619, 0.9092], ["O", 0.6992, 0.8187, 0.7675], ["O", 0.7977, 0.7703, 0.5478], ["Ga", 0.5178, 0.1413, 0.6504], ["Ga", 0.6646, 0.4096, 0.6281], ["O", 0.3849, 0.6023, 0.5754], ["Ga", 0.9084, 0.7169, 0.5083], ["O", 0.967, 0.0158, 0.6749], ["Ga", 0.6913, 0.2388, 0.7927], ["Zn", 0.0851, 0.0598, 0.9213], ["O", 0.6592, 0.2509, 0.6394], ["O", 0.232, 0.1044, 0.5711], ["O", 0.089, 0.8483, 0.7092], ["O", 0.4409, 0.6038, 0.6581], ["O", 0.5459, 0.2617, 0.8083], ["O", 0.2205, 0.5439, 0.7783], ["Zn", 0.656, 0.926, 0.8771], ["Ga", 0.7881, 0.5788, 0.5716], ["Ga", 0.2642, 0.9634, 0.7849], ["O", 0.8113, 0.4559, 0.9627], ["Ga", 0.4458, 0.3421, 0.7582], ["O", 0.1602, 0.0879, 0.7781], ["Ga", 0.287, 0.1061, 0.6306], ["Ga", 0.4, 0.3406, 0.5913], ["Ga", 0.485, 0.5213, 0.7035], ["O", 0.4034, 0.211, 0.6199], ["Zn", 0.291, 0.7229, 0.9513], ["Zn", 0.1599, 0.2664, 0.5667], ["O", 0.8577, 0.5647, 0.5197], ["O", 0.6396, 0.1526, 0.4748], ["O", 0.5984, 0.6288, 0.8139], ["Zn", 0.5459, 0.6838, 0.6233], ["O", 0.7139, 0.5726, 0.8972], ["Ga", 0.0591, 0.6734, 0.6019], ["O", 0.5807, 0.8137, 0.5868], ["O", 0.2692, 0.669, 0.4898], ["O", 0.0078, 0.2498, 0.5442], ["O", 0.1492, 0.3084, 0.773], ["O", 0.9711, 0.1958, 0.7445], ["O", 0.0087, 0.0097, 0.5805], ["O", 0.8065, 0.1994, 0.8268], ["O", 0.3581, 0.4266, 0.7167], ["Ga", 0.3661, 0.8727, 0.5132], ["O", 0.8714, 0.8179, 0.4667], ["O", 0.806, 0.0343, 0.9268], ["O", 0.4124, 0.0203, 0.6513], ["O", 0.3419, 0.0523, 0.9391], ["Ga", 0.8563, 0.3358, 0.8522], ["O", 0.7082, 0.8326, 0.9214], ["O", 0.7529, 0.3014, 0.8967], ["O", 0.5738, 0.3985, 0.9495], ["Ga", 0.2133, 0.495, 0.7253], ["O", 0.4122, 0.0085, 0.7947], ["O", 0.2782, 0.384, 0.5538], ["Ga", 0.462, 0.343, 0.8452], ["O", 0.4142, 0.2171, 0.8733], ["O", 0.6279, 0.4624, 0.6784], ["O", 0.113, 0.2318, 0.6231], ["O", 0.1098, 0.4185, 0.93], ["O", 0.8954, 0.8798, 0.9734], ["O", 0.5341, 0.9495, 0.7264], ["Zn", 0.8364, 0.807, 0.8048], ["O", 0.6769, 0.1633, 0.9721], ["O", 0.1902, 0.6314, 0.6315], ["Ga", 0.7564, 0.4935, 0.4857], ["O", 0.2376, 0.8368, 0.5432], ["O", 0.9146, 0.6164, 0.6071], ["O", 0.6215, 0.6468, 0.9771], ["O", 0.3709, 0.6906, 0.8239], ["Ga", 0.2624, 0.7764, 0.8514], ["Ga", 0.3907, 0.6394, 0.5232], ["Ga", 0.1919, 0.3247, 0.66], ["Ga", 0.3039, 0.6743, 0.6658], ["Ga", 0.2171, 0.9242, 0.6894], ["O", 0.4531, 0.5048, 0.5045], ["Ga", 0.1086, 0.3195, 0.8838], ["O", 0.919, 0.4624, 0.8824], ["O", 0.6655, 0.5943, 0.4571], ["O", 0.175, 0.9988, 0.6407], ["O", 0.9157, 0.7285, 0.9069], ["Ga", 0.2574, 0.0905, 0.5161], ["O", 0.5931, 0.8129, 0.6627], ["O", 0.6978, 0.6071, 0.6215], ["Zn", 0.4664, 0.0898, 0.8392], ["O", 0.0394, 0.6489, 0.4801], ["O", 0.536, 0.423, 0.5939], ["O", 0.3787, 0.4021, 0.804], ["O", 0.853, 0.3967, 0.4582], ["O", 0.2995, 0.8209, 0.9024], ["O", 0.1112, 0.4135, 0.6955], ["Ga", 0.9708, 0.8538, 0.6712], ["O", 0.6557, 0.3925, 0.5099], ["Ga", 0.7397, 0.1341, 0.6064], ["O", 0.8596, 0.9745, 0.7651], ["Ga", 0.6065, 0.2431, 0.5189], ["Ga", 0.489, 0.6238, 0.8534], ["O", 0.5092, 0.9786, 0.8817], ["O", 0.111, 0.0383, 0.4982], ["O", 0.708, 0.1716, 0.5517], ["O", 0.3958, 0.8492, 0.9714], ["O", 0.37, 0.882, 0.4572], ["Ga", 0.865, 0.6085, 0.8791], ["O", 0.1734, 0.1849, 0.8983], ["O", 0.2091, 0.9217, 0.8367], ["O", 0.7583, 0.4041, 0.815], ["O", 0.2373, 0.1966, 0.6861], ["Ga", 0.6047, 0.6995, 0.7634], ["Ga", 0.7329, 0.551, 0.8088], ["O", 0.7351, 0.5906, 0.7514], ["Ga", 0.0843, 0.7675, 0.76], ["O", 0.7521, 0.0526, 0.7038], ["O", 0.5085, 0.7083, 0.8981], ["Ga", 0.0519, 0.9336, 0.8392], ["Ga", 0.79, 0.1885, 0.9337], ["O", 0.0342, 0.8204, 0.6206], ["O", 0.0038, 0.8257, 0.8034], ["O", 0.0107, 0.2929, 0.8413], ["Ga", 0.3252, 0.6687, 0.7681], ["O", 0.4007, 0.0268, 0.5129], ["Ga", 0.143, 0.7046, 0.5211], ["Ga", 0.8643, 0.8804, 0.9173], ["O", 0.8856, 0.7203, 0.6899], ["Zn", 0.4389, 0.4613, 0.9284], ["Ga", 0.4722, 0.8954, 0.6791]]}, "structure_after_r2scan": {"lattice_angstrom": [[11.81, 0.0, 0.0], [0.0, 11.81, 0.0], [0.0, 0.0, 33.426]], "sites_fractional": [["In", 0.9639, 0.9656, 0.4552], ["In", 0.258, 0.2549, 0.429], ["In", 0.9834, 0.5091, 0.4458], ["In", 0.2587, 0.7507, 0.4343], ["In", 0.4965, 0.9928, 0.4588], ["In", 0.7524, 0.2484, 0.4377], ["In", 0.4984, 0.4987, 0.442], ["In", 0.7351, 0.7396, 0.4295], ["P", 0.1113, 0.383, 0.3998], ["P", 0.3828, 0.108, 0.3999], ["P", 0.1088, 0.8735, 0.4025], ["P", 0.3802, 0.6203, 0.395], ["P", 0.6188, 0.3688, 0.3965], ["P", 0.8809, 0.1124, 0.4017], ["P", 0.6107, 0.8858, 0.3996], ["P", 0.8738, 0.6181, 0.3924], ["In", 0.9951, 0.2462, 0.3545], ["In", 0.2445, 0.9939, 0.3561], ["In", 0.9998, 0.7503, 0.353], ["In", 0.2464, 0.4977, 0.3533], ["In", 0.4943, 0.2421, 0.3537], ["In", 0.748, 0.9991, 0.3546], ["In", 0.5011, 0.7536, 0.3527], ["In", 0.7438, 0.4919, 0.3524], ["P", 0.125, 0.125, 0.3091], ["P", 0.375, 0.375, 0.3091], ["P", 0.125, 0.625, 0.3091], ["P", 0.375, 0.875, 0.3091], ["P", 0.625, 0.125, 0.3091], ["P", 0.875, 0.375, 0.3091], ["P", 0.625, 0.625, 0.3091], ["P", 0.875, 0.875, 0.3091], ["In", 0.0, 0.0, 0.265], ["In", 0.25, 0.25, 0.265], ["In", 0.0, 0.5, 0.265], ["In", 0.25, 0.75, 0.265], ["In", 0.5, 0.0, 0.265], ["In", 0.75, 0.25, 0.265], ["In", 0.5, 0.5, 0.265], ["In", 0.75, 0.75, 0.265], ["P", 0.125, 0.375, 0.2208], ["P", 0.375, 0.125, 0.2208], ["P", 0.125, 0.875, 0.2208], ["P", 0.375, 0.625, 0.2208], ["P", 0.625, 0.375, 0.2208], ["P", 0.875, 0.125, 0.2208], ["P", 0.625, 0.875, 0.2208], ["P", 0.875, 0.625, 0.2208], ["In", 0.0, 0.25, 0.1767], ["In", 0.25, 0.0, 0.1767], ["In", 0.0, 0.75, 0.1767], ["In", 0.25, 0.5, 0.1767], ["In", 0.5, 0.25, 0.1767], ["In", 0.75, 0.0, 0.1767], ["In", 0.5, 0.75, 0.1767], ["In", 0.75, 0.5, 0.1767], ["P", 0.125, 0.125, 0.1325], ["P", 0.375, 0.375, 0.1325], ["P", 0.125, 0.625, 0.1325], ["P", 0.375, 0.875, 0.1325], ["P", 0.625, 0.125, 0.1325], ["P", 0.875, 0.375, 0.1325], ["P", 0.625, 0.625, 0.1325], ["P", 0.875, 0.875, 0.1325], ["In", 0.003, 0.9978, 0.0887], ["In", 0.2556, 0.2477, 0.0856], ["In", 0.0001, 0.5001, 0.0868], ["In", 0.2552, 0.743, 0.0872], ["In", 0.4993, 0.0047, 0.087], ["In", 0.7507, 0.2501, 0.0882], ["In", 0.4899, 0.5066, 0.0885], ["In", 0.7497, 0.7549, 0.0884], ["P", 0.1144, 0.3593, 0.0391], ["P", 0.3935, 0.1384, 0.0386], ["P", 0.143, 0.8854, 0.0461], ["P", 0.3559, 0.6056, 0.0398], ["P", 0.6241, 0.3836, 0.0485], ["P", 0.8628, 0.1084, 0.0459], ["P", 0.6276, 0.882, 0.0426], ["P", 0.8847, 0.6392, 0.0443], ["In", 0.0049, 0.2002, 0.0016], ["In", 0.2657, 0.0068, 0.9977], ["In", 0.0049, 0.778, 0.0027], ["In", 0.2199, 0.4293, 0.9788], ["In", 0.5361, 0.2615, 0.9933], ["In", 0.7507, 0.9936, 0.9916], ["In", 0.4948, 0.7439, 0.0104], ["In", 0.7276, 0.5341, 0.0098], ["O", 0.3126, 0.8263, 0.6721], ["O", 0.5447, 0.4479, 0.7481], ["Ga", 0.6714, 0.9673, 0.7473], ["O", 0.7206, 0.2893, 0.7408], ["Ga", 0.6932, 0.4385, 0.726], ["O", 0.5055, 0.174, 0.7052], ["O", 0.3757, 0.3695, 0.4523], ["O", 0.1207, 0.7169, 0.9619], ["O", 0.3379, 0.3117, 0.9524], ["O", 0.6225, 0.616, 0.5451], ["O", 0.9291, 0.2281, 0.9445], ["O", 0.2327, 0.2369, 0.4915], ["O", 0.7813, 0.9218, 0.8481], ["Zn", 0.9349, 0.4034, 0.9392], ["Zn", 0.8661, 0.3114, 0.5786], ["O", 0.4565, 0.7673, 0.5173], ["O", 0.113, 0.0814, 0.9769], ["Ga", 0.6909, 0.4247, 0.9239], ["Zn", 0.179, 0.5422, 0.8957], ["Ga", 0.5441, 0.4854, 0.5443], ["Zn", 0.9614, 0.3496, 0.7254], ["Ga", 0.4299, 0.0731, 0.7435], ["Ga", 0.649, 0.897, 0.6218], ["O", 0.1364, 0.6751, 0.8679], ["O", 0.9677, 0.0668, 0.8295], ["Ga", 0.3372, 0.3553, 0.5055], ["O", 0.113, 0.5995, 0.564], ["Ga", 0.2357, 0.5314, 0.5934], ["Ga", 0.9925, 0.11, 0.6297], ["Ga", 0.9811, 0.1007, 0.5336], ["O", 0.7536, 0.9885, 0.5734], ["O", 0.6129, 0.045, 0.6301], ["O", 0.8057, 0.8487, 0.6285], ["Ga", 0.609, 0.787, 0.5369], ["Ga", 0.2098, 0.1907, 0.7432], ["O", 0.857, 0.1885, 0.619], ["Zn", 0.6682, 0.1982, 0.6977], ["Ga", 0.7939, 0.6948, 0.6438], ["Ga", 0.2091, 0.4123, 0.8078], ["O", 0.4534, 0.664, 0.742], ["O", 0.4462, 0.2822, 0.5372], ["O", 0.2656, 0.4051, 0.6275], ["Ga", 0.8095, 0.0462, 0.8154], ["Ga", 0.6288, 0.6867, 0.9253], ["O", 0.9863, 0.796, 0.5446], ["O", 0.2197, 0.8013, 0.7744], ["Ga", 0.0296, 0.1859, 0.7991], ["Ga", 0.8838, 0.0707, 0.7237], ["O", 0.8224, 0.651, 0.8291], ["O", 0.4742, 0.469, 0.8733], ["O", 0.283, 0.0007, 0.7286], ["O", 0.616, 0.927, 0.5039], ["Ga", 0.871, 0.6119, 0.729], ["O", 0.3563, 0.207, 0.76], ["Zn", 0.1269, 0.9136, 0.5874], ["O", 0.0081, 0.9234, 0.8972], ["O", 0.8509, 0.4634, 0.7125], ["Ga", 0.7149, 0.0402, 0.5207], ["Ga", 0.8698, 0.8789, 0.5759], ["Ga", 0.3987, 0.9156, 0.92], ["O", 0.7564, 0.4252, 0.5892], ["O", 0.2343, 0.6437, 0.717], ["O", 0.8633, 0.0521, 0.5013], ["O", 0.0023, 0.636, 0.7524], ["Ga", 0.3104, 0.1912, 0.9175], ["O", 0.2001, 0.4101, 0.8617], ["O", 0.2942, 0.5509, 0.9404], ["O", 0.6529, 0.0735, 0.7886], ["Zn", 0.0654, 0.76, 0.9103], ["O", 0.683, 0.8196, 0.7686], ["O", 0.7719, 0.7718, 0.5468], ["Ga", 0.5001, 0.142, 0.6514], ["Ga", 0.6418, 0.409, 0.6282], ["O", 0.3616, 0.6102, 0.5781], ["Ga", 0.887, 0.7202, 0.5086], ["O", 0.9522, 0.0203, 0.6748], ["Ga", 0.678, 0.2386, 0.7914], ["Zn", 0.0694, 0.0594, 0.9225], ["O", 0.636, 0.252, 0.6396], ["O", 0.2151, 0.1209, 0.5709], ["O", 0.0742, 0.8565, 0.7108], ["O", 0.4231, 0.6061, 0.6594], ["O", 0.5337, 0.2711, 0.8055], ["O", 0.2028, 0.5444, 0.7798], ["Zn", 0.6522, 0.9352, 0.8823], ["Ga", 0.7647, 0.5849, 0.5726], ["Ga", 0.2475, 0.9631, 0.7855], ["O", 0.7988, 0.4419, 0.9642], ["Ga", 0.433, 0.3424, 0.7594], ["O", 0.1455, 0.0881, 0.7792], ["Ga", 0.2803, 0.0932, 0.6228], ["Ga", 0.38, 0.3393, 0.5913], ["Ga", 0.4681, 0.5239, 0.7046], ["O", 0.3875, 0.2094, 0.6199], ["Zn", 0.2831, 0.7185, 0.9511], ["Zn", 0.1352, 0.2761, 0.569], ["O", 0.8373, 0.5681, 0.5215], ["O", 0.6329, 0.1517, 0.4772], ["O", 0.5839, 0.6285, 0.8155], ["Zn", 0.5238, 0.6863, 0.6229], ["O", 0.7023, 0.5662, 0.8992], ["Ga", 0.0419, 0.6666, 0.6082], ["O", 0.5586, 0.8188, 0.5871], ["O", 0.2469, 0.6719, 0.4921], ["O", 0.9851, 0.2527, 0.5454], ["O", 0.1325, 0.3087, 0.7753], ["O", 0.9533, 0.1977, 0.7462], ["O", 0.9861, 0.0124, 0.5819], ["O", 0.7925, 0.1996, 0.8259], ["O", 0.3425, 0.4287, 0.7182], ["Ga", 0.3417, 0.8761, 0.5144], ["O", 0.8548, 0.8212, 0.4668], ["O", 0.783, 0.0258, 0.9253], ["O", 0.3989, 0.0166, 0.6499], ["O", 0.3339, 0.05, 0.9401], ["Ga", 0.8427, 0.3344, 0.852], ["O", 0.698, 0.8239, 0.9222], ["O", 0.742, 0.296, 0.8971], ["O", 0.5602, 0.3921, 0.9504], ["Ga", 0.197, 0.4959, 0.7266], ["O", 0.3958, 0.0066, 0.7957], ["O", 0.2579, 0.3891, 0.5541], ["Ga", 0.4481, 0.339, 0.8449], ["O", 0.4047, 0.2117, 0.8733], ["O", 0.6122, 0.4665, 0.6781], ["O", 0.0797, 0.2435, 0.6246], ["O", 0.0948, 0.4131, 0.9311], ["O", 0.8881, 0.883, 0.9746], ["O", 0.5182, 0.9495, 0.7269], ["Zn", 0.8199, 0.8063, 0.8062], ["O", 0.6729, 0.1609, 0.9741], ["O", 0.1703, 0.6173, 0.6366], ["Ga", 0.7425, 0.4945, 0.4862], ["O", 0.2135, 0.8403, 0.5448], ["O", 0.8941, 0.6208, 0.6086], ["O", 0.6153, 0.6438, 0.9787], ["O", 0.3562, 0.6887, 0.8253], ["Ga", 0.2473, 0.7761, 0.852], ["Ga", 0.3685, 0.6425, 0.5254], ["Ga", 0.1713, 0.3214, 0.6615], ["Ga", 0.2857, 0.6748, 0.6676], ["Ga", 0.2021, 0.9308, 0.689], ["O", 0.4305, 0.5086, 0.5062], ["Ga", 0.096, 0.3145, 0.8848], ["O", 0.9057, 0.4596, 0.883], ["O", 0.6536, 0.5956, 0.4575], ["O", 0.1625, 0.0016, 0.6395], ["O", 0.9052, 0.7215, 0.91], ["Ga", 0.2371, 0.0977, 0.5163], ["O", 0.5781, 0.8132, 0.6632], ["O", 0.6785, 0.6182, 0.6217], ["Zn", 0.4481, 0.078, 0.8419], ["O", 0.0197, 0.6512, 0.4831], ["O", 0.5134, 0.426, 0.5942], ["O", 0.3626, 0.4017, 0.8048], ["O", 0.8424, 0.3972, 0.4607], ["O", 0.287, 0.82, 0.903], ["O", 0.0943, 0.4145, 0.6974], ["Ga", 0.9581, 0.8584, 0.672], ["O", 0.6339, 0.3977, 0.5086], ["Ga", 0.7172, 0.1349, 0.6053], ["O", 0.8455, 0.9753, 0.7652], ["Ga", 0.5874, 0.2487, 0.5184], ["Ga", 0.4733, 0.6194, 0.8546], ["O", 0.4996, 0.9735, 0.8838], ["O", 0.0924, 0.0421, 0.4998], ["O", 0.6886, 0.1816, 0.5523], ["O", 0.3891, 0.8438, 0.9719], ["O", 0.3497, 0.8819, 0.4584], ["Ga", 0.852, 0.6055, 0.8805], ["O", 0.162, 0.1798, 0.8984], ["O", 0.1934, 0.922, 0.838], ["O", 0.7475, 0.4053, 0.8149], ["O", 0.2104, 0.1962, 0.6891], ["Ga", 0.5888, 0.6999, 0.7651], ["Ga", 0.7189, 0.5518, 0.8096], ["O", 0.7192, 0.5937, 0.7524], ["Ga", 0.0685, 0.7714, 0.7607], ["O", 0.7373, 0.0533, 0.7045], ["O", 0.4919, 0.6977, 0.9009], ["Ga", 0.0359, 0.933, 0.8406], ["Ga", 0.7798, 0.1811, 0.9331], ["O", 0.0321, 0.8148, 0.625], ["O", 0.9879, 0.8257, 0.8046], ["O", 0.9964, 0.2893, 0.843], ["Ga", 0.3091, 0.6683, 0.7696], ["O", 0.3771, 0.029, 0.5139], ["Ga", 0.1203, 0.7104, 0.5237], ["Ga", 0.8533, 0.8733, 0.9193], ["O", 0.8658, 0.7296, 0.6905], ["Zn", 0.4242, 0.4532, 0.9286], ["Ga", 0.4555, 0.8935, 0.68]]}, "definitions": "The barrier for holes is the channel's valence edge less the insulator's, and that for electrons is the insulator's conduction edge less the channel's. By our own rule, the glass's valence edge passes over one filled level for every 20 anions, which in oxides usually puts it 0.2 to 0.7 eV under the highest, and with nitrogen can put it further. Its conduction edge passes over up to as many empty levels that are spread over fewer than ten atoms.", "run_times": ["r²SCAN and HSE06 on the channel's crystal in our DFT code (8 atoms): 28 s on 16 vCPUs (AMD EPYC).", "melt, quench and vibrations of the glass with PET-MAD, 6 runs (132 atoms): 1,485 to 2,927 s each on 4 vCPUs (AMD EPYC, Intel Xeon).", "r²SCAN relaxation of the glass in our DFT code, 6 runs (132 atoms): 307 to 552 s each on 16 vCPUs (Intel Xeon).", "levels of the glass in our DFT code, once with HSE06 and twice with dielectric-dependent PBE0, 6 runs (132 atoms): 483 to 1,425 s each on 16 vCPUs (AMD EPYC, Intel Xeon).", "melt and quench of the insulator on the channel with PET-MAD, 10 runs (280 atoms): 836 to 1,885 s each on 16 vCPUs (AMD EPYC, Intel Xeon).", "r²SCAN relaxation of the stack in our DFT code, 10 runs (280 atoms): 402 to 756 s each on 16 vCPUs (Intel Xeon)."]}